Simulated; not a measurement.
{"formula": "SnGeTe3", "space_group": "P-31m", "property": "optical response and colour of a metal", "method": {"name": "r²SCAN+rVV10", "program": "dft", "known_error": "In our tests on 21 metals, its reflectance near 633 nm missed the measured one by 4 percentage points in the median, but by 19 to 28 in copper, TiN and AuAl₂, and in an earlier test by 38 in VN."}, "notes": ["The spectrum is that of independent particles, without local fields or spin–orbit coupling. The free electrons' damping isn't calculated, but taken as 0.1 eV. The transitions between bands are smeared by 0.1 eV, and their lifetimes, which would smooth peaks and dips, are left out.", "A reflectance is a flat surface's at normal incidence, and the colour is that of its mirror reflection in daylight. They and ε are means over polarisations. The film is free-standing and has that mean ε, and the sunlight is AM1.5G. The sphere is far smaller than the wavelength, and a value for a range is a mean over photon energy. The dip is the lowest clear local minimum from 390 to 750 nm, and its place is only rough.", "Local fields would change ε most for light polarised perpendicular to its layers.", "The lowest plasmon is taken as the first energy at which ε₁ rises through zero with an ε₂ under 2, or under 5 if that zero is sharp. The strongest peak of energy loss can lie far higher. Over 8 eV ε₁ often grazes zero, so the plasmon can be many eV wide, and another zero could have counted. Its energy hasn't been tested against measurement."], "caution": "The crystal's structure or ground state is in some doubt; see the notes after the results.", "structure": {"cell": {"a": 7.153, "c": 7.173}, "sites": [["Sn", "2c", "1/3", "2/3", 0], ["Ge", "2e", 0, 0, 0.1691], ["Te", "6k", 0.3438, 0, 0.2791]], "relaxed_in": "r²SCAN+rVV10", "starting_structure": "a calculated one from the Alexandria database"}, "values": {"unscreened_plasma_energy_of_free_electrons_eV": 2.52, "polarisation_of_plasmon_and_onset": "none, as they are those of the mean ε", "lowest_plasmon_eV": 16.3, "interband_onset_eV": null, "reflectance_percent": {"450 nm": 40, "550 nm": 36, "633 nm": 39, "650 nm": 38}, "permittivity_at_633_nm": {"ε1": 12, "ε2": 11}, "dip_in_reflectance": {"wavelength_nm": 550, "reflectance_percent": 36}, "interband_ε2": {"0.5 eV": 7.0, "0.75 eV": 5.4, "1 eV": 5.3, "1.25 eV": 7.6, "1.5 eV": 11, "2 eV": 12, "3 eV": 14, "5 eV": 9.3}, "colour_CIELAB": {"L*": 68, "a*": 3, "b*": -4, "C*": 5}, "sunlight_absorbed_by_an_opaque_piece_percent": 61, "daylight_through_a_10_nm_film_percent": 36, "width_of_hyperbolic_range_eV": 0.0, "absorption_of_a_small_sphere_in_water_um2_per_um3": {"400 to 700 nm": 8.5, "700 to 1350 nm": 3.9}, "mean_interband_ε2_from_800_to_2500_nm": 7.3}, "ground_state": {"method": "r²SCAN+rVV10", "program": "dft", "energy_above_hull_meV_per_atom": 0, "magnetic_order": "none"}, "notes_on_the_results": {"notes": ["The mean ε₁ first rises through zero at 0.61 eV, but with an ε₂ of 10 that is too damped to count as a plasmon. The lowest zero that is sharp, or has little loss, is the plasmon at 16.30 eV.", "Up to 8 eV, the mean ε₂ of the transitions between bands has a local peak of 19 at 3.6 eV. It is already over 1 at 0.3 eV, the lowest energy that is looked at, so no onset is given. A clear window, in which it stays under 1 just above the plasmon, is looked for only where the plasmon lies under 5 eV.", "At 633 nm, depending on the polarisation, it reflects 42% across c and 34% along c, a contrast of 8 points.", "Between 0.5 and 5 eV, a small sphere of it in water absorbs with its most prominent peak at 0.55 eV, where its cross-section for each volume is 6.4 μm² per μm³ and ε is −2.3 + 5.0i. By 5 eV that cross-section has risen further, to 58. The sphere's plasmon needs ε₁ near −3.5 and a small ε₂.", "From 3.83 eV to 4.00 eV, ε₁ is negative for one polarisation and positive for another, and that is the widest of several such stretches. But to count as hyperbolic it has to be larger in size than ε₂ in both, and no such range is 0.05 eV wide. Within that stretch it comes nearest at 3.94 eV, where ε is −0.28 + 15i across c and 0.35 + 17i along c.", "The remaining notes are on the crystal's structure and ground state.", "Learned potentials relaxed some other structures of this formula and put them higher, and DFT didn't calculate them, so one may still be lower."]}, "run_times": {"this_property": ["r²SCAN+rVV10 single point with independent-particle optics (10 atoms, 6×6×6 k-mesh, 86 empty bands): 50 min on 4 vCPUs (AMD EPYC)."]}}